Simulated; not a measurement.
{"formula": "Sr2Au2In", "space_group": "P4/mbm", "property": "orbital make-up of the electronic states", "method": {"name": "r²SCAN, with Löwdin's projections of the states", "program": "our DFT code", "known_error": "In our tests on 61 crystals, our DFT code and VASP agreed within 0.05 eV on a centre and 1 point on a share nine times in ten, but another choice of orbitals often changes a share by 10 to 60% of itself, and typically moves a centre by 0.1 eV, or by 0.3 for an early metal's d and 0.7 for a metal's p."}, "notes": ["Our DFT code projects the states on free atoms' orbitals, made orthogonal by Löwdin's method, and our own script averages over energy, so counts and shares are approximate.", "A shell's centre is the mean energy of the middle 80% of its filled states, over all its element's atoms, and its marks are the means around their 10% and 90% points. Its count includes its share of the bonds, so a formally empty shell has one too.", "Energies are from the Fermi level, and states are counted down to −12 eV, or −17 for In 5s and In 5p. A shell may have gaps between its marks, so its centre is a mean and needn't be a level. Weight in a distant band can pull a mark far out, and the centre too.", "Densities of states are of both spins, and are converged to about 5%, except beside narrow peaks and in dips. Those at the Fermi level are averaged over about 0.1 eV, so beside a steep edge they take in its tail.", "The rest of the states lies in shells that aren't named, such as most elements' outer s, or in no orbital, as between the atoms. Most metals' empty p shells aren't projected on, so their neighbours' counts and shares take in part of that weight.", "The empty d shell of Sr is projected on for the shares, and not for the counts.", "The d shell of Sr is wide enough to take in part of the neighbours' states, so its weight at the Fermi level can be too high.", "These states are calculated without spin–orbit coupling, which would split Au 5d and In 5p."], "structure": {"cell": {"a": 8.167, "c": 4.172}, "sites": [["Sr", "4g", 0.1761, 0.6761, 0], ["Au", "4h", 0.3754, 0.8754, 0.5], ["In", "2b", 0, 0, 0.5]], "relaxed_in": "r²SCAN", "starting_structure": "a calculated one from the Alexandria database"}, "values": {"filled_shells": {"Au 5d": {"electrons_per_atom": 9.8, "centre_eV": -4.67, "lower_mark_eV": -5.4, "upper_mark_eV": -3.9}, "In 5s": {"electrons_per_atom": 1.7, "centre_eV": -5.06, "lower_mark_eV": -6.6, "upper_mark_eV": -2.0}, "In 5p": {"electrons_per_atom": 2.7, "centre_eV": -1.66, "lower_mark_eV": -4.8, "upper_mark_eV": -0.2}}, "states_at_the_fermi_level_per_eV_per_atom": 0.6, "mean_states_per_eV_per_atom_in_ranges_from_the_fermi_level": {"−1.5 to 0 eV": 0.37, "−0.3 to 0 eV": 0.64, "0 to 0.3 eV": 0.54, "0 to 1.5 eV": 0.53}, "shares_at_the_fermi_level_percent": {"Sr 4d": 40, "In 5p": 34, "Au 5d": 4, "In 5s": 1, "the rest": 21}, "states_at_the_fermi_level_per_eV_per_atom_of_its_element": {"Sr 4d": 0.59, "Au 5d": 0.056, "In 5s": 0.037, "In 5p": 1.02}}, "ground_state": {"method": "r²SCAN", "program": "our DFT code", "energy_above_hull_meV_per_atom": 42, "magnetic_order": "none"}, "notes_on_the_results": {"notes": ["Within 1.5 eV of the Fermi level the density of states, per eV and atom and averaged over about 0.1 eV, is highest (0.74) at +0.75 eV. Within 1.5 eV of the Fermi level it is lowest (0.14) at the lower end of that range."]}, "run_times": {"this_property": ["Our DFT code, r²SCAN single point with density of states, 2 runs (10 atoms, 225 k-points, 1,024-point k-mesh for the density of states): 24 s each on 16 vCPUs (AMD EPYC).", "Of these, the runs added for the analysis of the shells (methods run: r²SCAN) used 6.4 vCPU-minutes.", "Of these, the runs added for the analysis of the Fermi level (methods run: r²SCAN) used 6.4 vCPU-minutes.", "A calculation may also rest on runs that weren't added for it."]}}